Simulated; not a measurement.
{"material": "amorphous Sc₀.₈Al₀.₂O₁.₅ on GaN", "family": "amorphous insulators on GaN and silicon carbide", "design": {"channel": "GaN", "host": "Sc", "guest": "Al", "share": 0.2, "nitrogen": 0}, "what": "one periodic stack of amorphous Sc₀.₈Al₀.₂O₁.₅ and GaN(0001), with two interfaces", "formula": "Al9Ga120Sc37H18N120O78", "method": "Quenched from the melt with the learned potential PET-MAD, and partly relaxed in r²SCAN with the channel's inner planes held. The barriers use this stack's line-up, HSE06 edges for the channel, and dielectric-dependent PBE0 edges for the vibrating glass. The channel is two mirrored halves, whose backs are capped with hydrogen and face each other across a gap.", "check_against_measurements": {"summary": "Barriers for holes were compared with 18 photoemission values from three groups, mostly of simple oxides on GaN. A change of insulator within one group's values was 0.63 eV off, against 1.03 eV for predicting no change, but among the metal oxides alone it was hardly better than predicting no change. Barriers for electrons failed the same check (1.6 eV off, no better than no change), and oxynitrides, the interface's own dipole and the other properties are unchecked.", "properties": {"barrier for holes": {"bar": "missed, with an error in a change of 0.63 eV, where 0.5 was allowed and predicting no change gives 1.03", "least_change_taken_as_resolved": "0.65 eV"}}, "failed": {"barrier for electrons": "an error in a change of 1.63 eV, against a bar of 0.50 and 1.60 for predicting no change"}}, "caveats": ["The hybrid's gaps of these glasses can miss those of real films by about 2 eV either way. Silica's is 9.9 eV against a measured 8.9 (Afanas'ev and Stesmans, 2000), and MgO's barriers on GaN are 2.3 eV for holes and 0.1 for electrons, against a measured 1.2 and 2.8 (Supardan and colleagues, 2019)."], "caution": "Some of these results are doubtful; see the notes after them.", "quench_ps": 13.8, "barriers_ev": {"electrons": 1.799, "holes": 1.083}, "r2scan_gap_at_one_k_point_ev": 2.344, "largest_force_left_ev_angstrom": 0.317, "structure_from_learned_potential": {"lattice_angstrom": [[9.567, 5.524, 0.0], [-9.567, 5.524, 0.0], [0.0, 0.0, 46.831]], "sites_fractional": [["Ga", 1.0, 0.4968, 0.5987], ["Ga", 0.1658, 0.8309, 0.5978], ["Ga", 0.9986, 0.9983, 0.5992], ["Ga", 0.168, 0.3306, 0.5992], ["Ga", 0.3344, 0.6655, 0.599], ["Ga", 0.3348, 0.1658, 0.5988], ["Ga", 0.5024, 0.4989, 0.6011], ["Ga", 0.6698, 0.8326, 0.5994], ["Ga", 0.5021, 0.9993, 0.5983], ["Ga", 0.6681, 0.3303, 0.5999], ["Ga", 0.8325, 0.6643, 0.5994], ["Ga", 0.8347, 0.1625, 0.5999], ["N", 0.1671, 0.6642, 0.5852], ["N", 0.3349, 0.9991, 0.5851], ["N", 0.1671, 0.164, 0.5856], ["N", 0.336, 0.4985, 0.5861], ["N", 0.5019, 0.8318, 0.5857], ["N", 0.5024, 0.3327, 0.586], ["N", 0.6667, 0.6648, 0.5858], ["N", 0.8335, 0.9977, 0.5849], ["N", 0.6692, 0.1658, 0.5855], ["N", 0.8332, 0.4978, 0.5858], ["N", 0.998, 0.8313, 0.5853], ["N", 0.0002, 0.3296, 0.5856], ["Ga", 0.1668, 0.6662, 0.5436], ["Ga", 0.3337, 0.0002, 0.5435], ["Ga", 0.1666, 0.1662, 0.5438], ["Ga", 0.3342, 0.4997, 0.5442], ["Ga", 0.5005, 0.8331, 0.5438], ["Ga", 0.5007, 0.3337, 0.5442], ["Ga", 0.6665, 0.6663, 0.5441], ["Ga", 0.8333, 0.9998, 0.5436], ["Ga", 0.6674, 0.1669, 0.5439], ["Ga", 0.8331, 0.4997, 0.5439], ["Ga", 0.9993, 0.8331, 0.5437], ["Ga", 0.9998, 0.3324, 0.5439], ["N", 0.0, 0.5, 0.53], ["N", 0.1667, 0.8333, 0.53], ["N", 0.0, 0.0, 0.53], ["N", 0.1667, 0.3333, 0.53], ["N", 0.3333, 0.6667, 0.53], ["N", 0.3333, 0.1667, 0.53], ["N", 0.5, 0.5, 0.53], ["N", 0.6667, 0.8333, 0.53], ["N", 0.5, 0.0, 0.53], ["N", 0.6667, 0.3333, 0.53], ["N", 0.8333, 0.6667, 0.53], ["N", 0.8333, 0.1667, 0.53], ["Ga", 0.0, 0.5, 0.4882], ["Ga", 0.1667, 0.8333, 0.4882], ["Ga", 0.0, 0.0, 0.4882], ["Ga", 0.1667, 0.3333, 0.4882], ["Ga", 0.3333, 0.6667, 0.4882], ["Ga", 0.3333, 0.1667, 0.4882], ["Ga", 0.5, 0.5, 0.4882], ["Ga", 0.6667, 0.8333, 0.4882], ["Ga", 0.5, 0.0, 0.4882], ["Ga", 0.6667, 0.3333, 0.4882], ["Ga", 0.8333, 0.6667, 0.4882], ["Ga", 0.8333, 0.1667, 0.4882], ["N", 0.1667, 0.6667, 0.4745], ["N", 0.3333, 1.0, 0.4745], ["N", 0.1667, 0.1667, 0.4745], ["N", 0.3333, 0.5, 0.4745], ["N", 0.5, 0.8333, 0.4745], ["N", 0.5, 0.3333, 0.4745], ["N", 0.6667, 0.6667, 0.4745], ["N", 0.8333, 1.0, 0.4745], ["N", 0.6667, 0.1667, 0.4745], ["N", 0.8333, 0.5, 0.4745], ["N", 0.0, 0.8333, 0.4745], ["N", 1.0, 0.3333, 0.4745], ["Ga", 0.1667, 0.6667, 0.4327], ["Ga", 0.3333, 1.0, 0.4327], ["Ga", 0.1667, 0.1667, 0.4327], ["Ga", 0.3333, 0.5, 0.4327], ["Ga", 0.5, 0.8333, 0.4327], ["Ga", 0.5, 0.3333, 0.4327], ["Ga", 0.6667, 0.6667, 0.4327], ["Ga", 0.8333, 1.0, 0.4327], ["Ga", 0.6667, 0.1667, 0.4327], ["Ga", 0.8333, 0.5, 0.4327], ["Ga", 0.0, 0.8333, 0.4327], ["Ga", 1.0, 0.3333, 0.4327], ["N", 0.0, 0.5, 0.4191], ["N", 0.1667, 0.8333, 0.4191], ["N", 0.0, 0.0, 0.4191], ["N", 0.1667, 0.3333, 0.4191], ["N", 0.3333, 0.6667, 0.4191], ["N", 0.3333, 0.1667, 0.4191], ["N", 0.5, 0.5, 0.4191], ["N", 0.6667, 0.8333, 0.4191], ["N", 0.5, 0.0, 0.4191], ["N", 0.6667, 0.3333, 0.4191], ["N", 0.8333, 0.6667, 0.4191], ["N", 0.8333, 0.1667, 0.4191], ["Ga", 0.0, 0.5, 0.3773], ["Ga", 0.1667, 0.8333, 0.3773], ["Ga", 0.0, 0.0, 0.3773], ["Ga", 0.1667, 0.3333, 0.3773], ["Ga", 0.3333, 0.6667, 0.3773], ["Ga", 0.3333, 0.1667, 0.3773], ["Ga", 0.5, 0.5, 0.3773], ["Ga", 0.6667, 0.8333, 0.3773], ["Ga", 0.5, 0.0, 0.3773], ["Ga", 0.6667, 0.3333, 0.3773], ["Ga", 0.8333, 0.6667, 0.3773], ["Ga", 0.8333, 0.1667, 0.3773], ["N", 0.1667, 0.6667, 0.3636], ["N", 0.3333, 1.0, 0.3636], ["N", 0.1667, 0.1667, 0.3636], ["N", 0.3333, 0.5, 0.3636], ["N", 0.5, 0.8333, 0.3636], ["N", 0.5, 0.3333, 0.3636], ["N", 0.6667, 0.6667, 0.3636], ["N", 0.8333, 1.0, 0.3636], ["N", 0.6667, 0.1667, 0.3636], ["N", 0.8333, 0.5, 0.3636], ["N", 0.0, 0.8333, 0.3636], ["N", 1.0, 0.3333, 0.3636], ["H", 0.3333, 1.0, 0.3418], ["H", 0.1667, 0.1667, 0.3418], ["H", 0.3333, 0.5, 0.3418], ["H", 0.5, 0.8333, 0.3418], ["H", 0.6667, 0.6667, 0.3418], ["H", 0.6667, 0.1667, 0.3418], ["H", 0.8333, 0.5, 0.3418], ["H", 0.0, 0.8333, 0.3418], ["H", 1.0, 0.3333, 0.3418], ["Ga", 0.0018, 0.5091, 0.9998], ["Ga", 0.1697, 0.8415, 0.9992], ["Ga", 0.0028, 0.0038, 0.002], ["Ga", 0.1683, 0.3389, 0.9996], ["Ga", 0.3343, 0.6701, 0.0001], ["Ga", 0.3335, 0.169, 0.0002], ["Ga", 0.501, 0.5022, 0.9991], ["Ga", 0.6688, 0.8349, 0.001], ["Ga", 0.5034, 0.0095, 0.0017], ["Ga", 0.6673, 0.3349, 0.9993], ["Ga", 0.8353, 0.67, 0.9989], ["Ga", 0.8335, 0.1701, 0.9987], ["N", 0.171, 0.6754, 0.0136], ["N", 0.3328, 0.0044, 0.0146], ["N", 0.1696, 0.1735, 0.0136], ["N", 0.336, 0.505, 0.0135], ["N", 0.501, 0.8378, 0.013], ["N", 0.4995, 0.3354, 0.0133], ["N", 0.6677, 0.6668, 0.0135], ["N", 0.835, 0.0032, 0.0141], ["N", 0.671, 0.1725, 0.0142], ["N", 0.8329, 0.5019, 0.0132], ["N", 0.0013, 0.835, 0.0137], ["N", 0.0011, 0.3388, 0.0126], ["Ga", 0.1674, 0.6681, 0.0553], ["Ga", 0.3326, 0.0002, 0.0558], ["Ga", 0.1677, 0.1681, 0.0555], ["Ga", 0.334, 0.5006, 0.0553], ["Ga", 0.5, 0.8337, 0.0553], ["Ga", 0.5001, 0.3337, 0.0551], ["Ga", 0.667, 0.6662, 0.0552], ["Ga", 0.8334, 0.0007, 0.0555], ["Ga", 0.668, 0.168, 0.0555], ["Ga", 0.8332, 0.5, 0.055], ["Ga", 0.0001, 0.8328, 0.0554], ["Ga", 0.9999, 0.3339, 0.0547], ["N", 0.0, 0.5, 0.0691], ["N", 0.1667, 0.8333, 0.0691], ["N", 0.0, 0.0, 0.0691], ["N", 0.1667, 0.3333, 0.0691], ["N", 0.3333, 0.6667, 0.0691], ["N", 0.3333, 0.1667, 0.0691], ["N", 0.5, 0.5, 0.0691], ["N", 0.6667, 0.8333, 0.0691], ["N", 0.5, 0.0, 0.0691], ["N", 0.6667, 0.3333, 0.0691], ["N", 0.8333, 0.6667, 0.0691], ["N", 0.8333, 0.1667, 0.0691], ["Ga", 0.0, 0.5, 0.1109], ["Ga", 0.1667, 0.8333, 0.1109], ["Ga", 0.0, 0.0, 0.1109], ["Ga", 0.1667, 0.3333, 0.1109], ["Ga", 0.3333, 0.6667, 0.1109], ["Ga", 0.3333, 0.1667, 0.1109], ["Ga", 0.5, 0.5, 0.1109], ["Ga", 0.6667, 0.8333, 0.1109], ["Ga", 0.5, 0.0, 0.1109], ["Ga", 0.6667, 0.3333, 0.1109], ["Ga", 0.8333, 0.6667, 0.1109], ["Ga", 0.8333, 0.1667, 0.1109], ["N", 0.1667, 0.6667, 0.1246], ["N", 0.3333, 1.0, 0.1246], ["N", 0.1667, 0.1667, 0.1246], ["N", 0.3333, 0.5, 0.1246], ["N", 0.5, 0.8333, 0.1246], ["N", 0.5, 0.3333, 0.1246], ["N", 0.6667, 0.6667, 0.1246], ["N", 0.8333, 1.0, 0.1246], ["N", 0.6667, 0.1667, 0.1246], ["N", 0.8333, 0.5, 0.1246], ["N", 0.0, 0.8333, 0.1246], ["N", 1.0, 0.3333, 0.1246], ["Ga", 0.1667, 0.6667, 0.1664], ["Ga", 0.3333, 1.0, 0.1664], ["Ga", 0.1667, 0.1667, 0.1664], ["Ga", 0.3333, 0.5, 0.1664], ["Ga", 0.5, 0.8333, 0.1664], ["Ga", 0.5, 0.3333, 0.1664], ["Ga", 0.6667, 0.6667, 0.1664], ["Ga", 0.8333, 1.0, 0.1664], ["Ga", 0.6667, 0.1667, 0.1664], ["Ga", 0.8333, 0.5, 0.1664], ["Ga", 0.0, 0.8333, 0.1664], ["Ga", 1.0, 0.3333, 0.1664], ["N", 0.0, 0.5, 0.18], ["N", 0.1667, 0.8333, 0.18], ["N", 0.0, 0.0, 0.18], ["N", 0.1667, 0.3333, 0.18], ["N", 0.3333, 0.6667, 0.18], ["N", 0.3333, 0.1667, 0.18], ["N", 0.5, 0.5, 0.18], ["N", 0.6667, 0.8333, 0.18], ["N", 0.5, 0.0, 0.18], ["N", 0.6667, 0.3333, 0.18], ["N", 0.8333, 0.6667, 0.18], ["N", 0.8333, 0.1667, 0.18], ["Ga", 0.0, 0.5, 0.2218], ["Ga", 0.1667, 0.8333, 0.2218], ["Ga", 0.0, 0.0, 0.2218], ["Ga", 0.1667, 0.3333, 0.2218], ["Ga", 0.3333, 0.6667, 0.2218], ["Ga", 0.3333, 0.1667, 0.2218], ["Ga", 0.5, 0.5, 0.2218], ["Ga", 0.6667, 0.8333, 0.2218], ["Ga", 0.5, 0.0, 0.2218], ["Ga", 0.6667, 0.3333, 0.2218], ["Ga", 0.8333, 0.6667, 0.2218], ["Ga", 0.8333, 0.1667, 0.2218], ["N", 0.1667, 0.6667, 0.2355], ["N", 0.3333, 1.0, 0.2355], ["N", 0.1667, 0.1667, 0.2355], ["N", 0.3333, 0.5, 0.2355], ["N", 0.5, 0.8333, 0.2355], ["N", 0.5, 0.3333, 0.2355], ["N", 0.6667, 0.6667, 0.2355], ["N", 0.8333, 1.0, 0.2355], ["N", 0.6667, 0.1667, 0.2355], ["N", 0.8333, 0.5, 0.2355], ["N", 0.0, 0.8333, 0.2355], ["N", 1.0, 0.3333, 0.2355], ["H", 0.3333, 1.0, 0.2573], ["H", 0.1667, 0.1667, 0.2573], ["H", 0.3333, 0.5, 0.2573], ["H", 0.5, 0.8333, 0.2573], ["H", 0.6667, 0.6667, 0.2573], ["H", 0.6667, 0.1667, 0.2573], ["H", 0.8333, 0.5, 0.2573], ["H", 0.0, 0.8333, 0.2573], ["H", 1.0, 0.3333, 0.2573], ["Sc", 0.3503, 0.2567, 0.7295], ["Sc", 0.6632, 0.0393, 0.8961], ["O", 0.352, 0.7024, 0.7987], ["O", 0.4448, 0.7159, 0.7468], ["Al", 0.0161, 0.9986, 0.809], ["Sc", 0.4977, 0.8677, 0.8245], ["O", 0.0027, 0.8491, 0.7361], ["O", 0.6767, 0.8283, 0.9618], ["O", 0.675, 0.8329, 0.6394], ["O", 0.333, 0.6661, 0.6387], ["Sc", 0.3514, 0.9086, 0.8772], ["O", 0.1358, 0.1102, 0.7432], ["O", 0.8466, 0.6599, 0.9597], ["O", 0.9659, 0.2189, 0.7396], ["O", 0.7386, 0.2313, 0.7613], ["O", 0.5481, 0.6271, 0.8391], ["Sc", 0.6759, 0.1564, 0.6635], ["O", 0.5338, 0.2654, 0.8049], ["O", 0.501, 0.5032, 0.959], ["Sc", 0.9499, 0.981, 0.7193], ["O", 0.8148, 0.1302, 0.6387], ["O", 0.8763, 0.5308, 0.7431], ["O", 0.9855, 0.0015, 0.6389], ["O", 0.5454, 0.311, 0.743], ["Sc", 0.5442, 0.1671, 0.7707], ["Sc", 0.4905, 0.8221, 0.6611], ["O", 0.8195, 0.3036, 0.6933], ["Sc", 0.6646, 0.661, 0.667], ["Sc", 0.8428, 0.9977, 0.9445], ["Sc", 0.5314, 0.2348, 0.8802], ["Sc", 0.7026, 0.7827, 0.7843], ["O", 0.4304, 0.985, 0.7989], ["O", 0.1781, 0.1605, 0.9146], ["Sc", 0.1849, 0.5726, 0.8249], ["O", 0.7222, 0.245, 0.8877], ["Al", 0.1542, 0.0187, 0.9412], ["O", 0.3688, 0.8781, 0.6892], ["Sc", 0.3203, 0.9906, 0.6592], ["O", 0.3283, 0.6662, 0.9585], ["O", 0.5242, 0.852, 0.9163], ["O", 0.5357, 0.7073, 0.6885], ["O", 0.1619, 0.8472, 0.6366], ["O", 0.5547, 0.576, 0.7829], ["Sc", 0.015, 0.7048, 0.933], ["Sc", 0.1672, 0.1755, 0.6641], ["O", 0.0824, 0.4559, 0.9124], ["O", 0.2327, 0.456, 0.8519], ["O", 0.0056, 0.1429, 0.7916], ["O", 0.0408, 0.5244, 0.858], ["Al", 0.1633, 0.9576, 0.7557], ["O", 0.6465, 0.6391, 0.9101], ["O", 0.4993, 0.3181, 0.9167], ["O", 0.9914, 0.6688, 0.685], ["O", 0.8705, 0.8393, 0.8038], ["O", 0.1613, 0.0005, 0.682], ["Sc", 0.8516, 0.504, 0.6627], ["Al", 0.9656, 0.2782, 0.7037], ["O", 0.504, 0.1549, 0.687], ["Sc", 0.0023, 0.8323, 0.6624], ["O", 0.553, 0.9794, 0.8612], ["O", 0.0392, 0.5499, 0.9614], ["O", 0.6415, 0.327, 0.9602], ["Sc", 0.3685, 0.5506, 0.7727], ["Sc", 0.3273, 0.3441, 0.9327], ["Sc", 0.688, 0.5089, 0.935], ["O", 0.3387, 0.0591, 0.7398], ["O", 0.0622, 0.0776, 0.8442], ["Sc", 0.8027, 0.0994, 0.7693], ["O", 0.841, 0.8541, 0.6837], ["Sc", 0.5068, 0.3346, 0.6645], ["O", 0.8596, 0.546, 0.9107], ["Al", 0.4339, 0.0201, 0.7136], ["Al", 0.1115, 0.2452, 0.7609], ["O", 0.8346, 0.6609, 0.6395], ["Sc", 0.3453, 0.1156, 0.8182], ["Sc", 0.9103, 0.4244, 0.8898], ["O", 0.4983, 0.9969, 0.6383], ["O", 0.3135, 0.7445, 0.8523], ["Sc", 0.373, 0.8626, 0.9391], ["O", 0.6749, 0.3232, 0.6401], ["O", 0.4884, 0.0342, 0.9635], ["O", 0.1804, 0.872, 0.9588], ["O", 0.0172, 0.0132, 0.9625], ["O", 0.6749, 0.9884, 0.6836], ["O", 0.0495, 0.8926, 0.9128], ["O", 0.3375, 0.171, 0.6388], ["Sc", 0.5288, 0.4471, 0.817], ["O", 0.5551, 0.4005, 0.8592], ["O", 0.3256, 0.1617, 0.9587], ["Sc", 0.732, 0.3731, 0.7261], ["O", 0.3386, 0.2973, 0.689], ["O", 0.1108, 0.4369, 0.6955], ["O", 0.3554, 0.0753, 0.859], ["O", 0.6634, 0.9355, 0.7969], ["O", 0.5263, 0.5001, 0.6404], ["O", 0.2835, 0.3715, 0.7509], ["Sc", 0.1556, 0.2898, 0.8267], ["Sc", 0.3739, 0.8358, 0.7664], ["O", 0.5321, 0.988, 0.7391], ["O", 0.8262, 0.1466, 0.9602], ["Sc", 0.2282, 0.5798, 0.8843], ["O", 0.1887, 0.7986, 0.7557], ["O", 0.4579, 0.0587, 0.9116], ["O", 0.8487, 0.0278, 0.9013], ["O", 0.1703, 0.332, 0.6387], ["O", 0.1661, 0.0017, 0.7934], ["O", 0.3254, 0.2959, 0.8163], ["Sc", 0.5275, 0.683, 0.9352], ["Al", 0.8287, 0.9938, 0.6603], ["O", 0.7715, 0.9198, 0.745], ["Sc", 0.166, 0.4946, 0.6572], ["Sc", 0.5215, 0.5471, 0.8761], ["Sc", 0.03, 0.6874, 0.7272], ["O", 0.9734, 0.1331, 0.6863], ["O", 0.1627, 0.4236, 0.7953], ["Sc", 0.5937, 0.85, 0.7201], ["Sc", 0.0288, 0.0328, 0.8875], ["Al", 0.4932, 0.1804, 0.9432], ["O", 0.2276, 0.7569, 0.9079], ["Al", 0.1579, 0.505, 0.9467], ["O", 0.68, 0.484, 0.6866], ["O", 0.3639, 0.5205, 0.9076], ["O", 0.9991, 0.4889, 0.6382], ["O", 0.1892, 0.3721, 0.96]]}, "structure_after_r2scan": {"lattice_angstrom": [[9.567, 5.524, 0.0], [-9.567, 5.524, 0.0], [0.0, 0.0, 46.831]], "sites_fractional": [["Ga", 0.9995, 0.4964, 0.5987], ["Ga", 0.1648, 0.831, 0.5981], ["Ga", 0.9973, 0.9982, 0.5995], ["Ga", 0.1671, 0.3306, 0.5995], ["Ga", 0.3331, 0.6649, 0.5993], ["Ga", 0.3335, 0.1653, 0.5989], ["Ga", 0.5015, 0.4986, 0.601], ["Ga", 0.6687, 0.832, 0.5995], ["Ga", 0.5009, 0.9989, 0.5988], ["Ga", 0.667, 0.3296, 0.6001], ["Ga", 0.8319, 0.6641, 0.5994], ["Ga", 0.8333, 0.1615, 0.6002], ["N", 0.1662, 0.6644, 0.5854], ["N", 0.334, 0.9989, 0.5853], ["N", 0.1661, 0.1638, 0.5858], ["N", 0.335, 0.4982, 0.5862], ["N", 0.5008, 0.8316, 0.5859], ["N", 0.5015, 0.3322, 0.5862], ["N", 0.6661, 0.6645, 0.5859], ["N", 0.8326, 0.9973, 0.585], ["N", 0.6682, 0.1652, 0.5858], ["N", 0.8324, 0.4974, 0.586], ["N", 0.9973, 0.8315, 0.5855], ["N", 0.9992, 0.329, 0.5858], ["Ga", 0.1668, 0.6663, 0.5437], ["Ga", 0.3337, 0.0002, 0.5437], ["Ga", 0.1664, 0.1662, 0.544], ["Ga", 0.3339, 0.4997, 0.5443], ["Ga", 0.5003, 0.8331, 0.544], ["Ga", 0.5006, 0.3337, 0.5443], ["Ga", 0.6664, 0.6663, 0.5441], ["Ga", 0.8332, 0.9998, 0.5438], ["Ga", 0.6673, 0.1668, 0.5441], ["Ga", 0.833, 0.4996, 0.544], ["Ga", 0.9992, 0.8333, 0.5439], ["Ga", 0.9997, 0.3323, 0.5441], ["N", 0.0, 0.5, 0.53], ["N", 0.1667, 0.8333, 0.53], ["N", 0.0, 0.0, 0.53], ["N", 0.1667, 0.3333, 0.53], ["N", 0.3333, 0.6667, 0.53], ["N", 0.3333, 0.1667, 0.53], ["N", 0.5, 0.5, 0.53], ["N", 0.6667, 0.8333, 0.53], ["N", 0.5, 0.0, 0.53], ["N", 0.6667, 0.3333, 0.53], ["N", 0.8333, 0.6667, 0.53], ["N", 0.8333, 0.1667, 0.53], ["Ga", 0.0, 0.5, 0.4882], ["Ga", 0.1667, 0.8333, 0.4882], ["Ga", 0.0, 0.0, 0.4882], ["Ga", 0.1667, 0.3333, 0.4882], ["Ga", 0.3333, 0.6667, 0.4882], ["Ga", 0.3333, 0.1667, 0.4882], ["Ga", 0.5, 0.5, 0.4882], ["Ga", 0.6667, 0.8333, 0.4882], ["Ga", 0.5, 0.0, 0.4882], ["Ga", 0.6667, 0.3333, 0.4882], ["Ga", 0.8333, 0.6667, 0.4882], ["Ga", 0.8333, 0.1667, 0.4882], ["N", 0.1667, 0.6667, 0.4745], ["N", 0.3333, 1.0, 0.4745], ["N", 0.1667, 0.1667, 0.4745], ["N", 0.3333, 0.5, 0.4745], ["N", 0.5, 0.8333, 0.4745], ["N", 0.5, 0.3333, 0.4745], ["N", 0.6667, 0.6667, 0.4745], ["N", 0.8333, 1.0, 0.4745], ["N", 0.6667, 0.1667, 0.4745], ["N", 0.8333, 0.5, 0.4745], ["N", 0.0, 0.8333, 0.4745], ["N", 1.0, 0.3333, 0.4745], ["Ga", 0.1667, 0.6667, 0.4327], ["Ga", 0.3333, 1.0, 0.4327], ["Ga", 0.1667, 0.1667, 0.4327], ["Ga", 0.3333, 0.5, 0.4327], ["Ga", 0.5, 0.8333, 0.4327], ["Ga", 0.5, 0.3333, 0.4327], ["Ga", 0.6667, 0.6667, 0.4327], ["Ga", 0.8333, 1.0, 0.4327], ["Ga", 0.6667, 0.1667, 0.4327], ["Ga", 0.8333, 0.5, 0.4327], ["Ga", 0.0, 0.8333, 0.4327], ["Ga", 1.0, 0.3333, 0.4327], ["N", 0.0, 0.5, 0.4191], ["N", 0.1667, 0.8333, 0.4191], ["N", 0.0, 0.0, 0.4191], ["N", 0.1667, 0.3333, 0.4191], ["N", 0.3333, 0.6667, 0.4191], ["N", 0.3333, 0.1667, 0.4191], ["N", 0.5, 0.5, 0.4191], ["N", 0.6667, 0.8333, 0.4191], ["N", 0.5, 0.0, 0.4191], ["N", 0.6667, 0.3333, 0.4191], ["N", 0.8333, 0.6667, 0.4191], ["N", 0.8333, 0.1667, 0.4191], ["Ga", 0.0, 0.5, 0.3773], ["Ga", 0.1667, 0.8333, 0.3773], ["Ga", 0.0, 0.0, 0.3773], ["Ga", 0.1667, 0.3333, 0.3773], ["Ga", 0.3333, 0.6667, 0.3773], ["Ga", 0.3333, 0.1667, 0.3773], ["Ga", 0.5, 0.5, 0.3773], ["Ga", 0.6667, 0.8333, 0.3773], ["Ga", 0.5, 0.0, 0.3773], ["Ga", 0.6667, 0.3333, 0.3773], ["Ga", 0.8333, 0.6667, 0.3773], ["Ga", 0.8333, 0.1667, 0.3773], ["N", 0.1667, 0.6667, 0.3636], ["N", 0.3333, 1.0, 0.3636], ["N", 0.1667, 0.1667, 0.3636], ["N", 0.3333, 0.5, 0.3636], ["N", 0.5, 0.8333, 0.3636], ["N", 0.5, 0.3333, 0.3636], ["N", 0.6667, 0.6667, 0.3636], ["N", 0.8333, 1.0, 0.3636], ["N", 0.6667, 0.1667, 0.3636], ["N", 0.8333, 0.5, 0.3636], ["N", 0.0, 0.8333, 0.3636], ["N", 1.0, 0.3333, 0.3636], ["H", 0.3333, 1.0, 0.3418], ["H", 0.1667, 0.1667, 0.3418], ["H", 0.3333, 0.5, 0.3418], ["H", 0.5, 0.8333, 0.3418], ["H", 0.6667, 0.6667, 0.3418], ["H", 0.6667, 0.1667, 0.3418], ["H", 0.8333, 0.5, 0.3418], ["H", 0.0, 0.8333, 0.3418], ["H", 1.0, 0.3333, 0.3418], ["Ga", 0.0008, 0.5075, 0.9998], ["Ga", 0.1681, 0.8396, 0.9992], ["Ga", 0.0013, 0.0018, 0.002], ["Ga", 0.1675, 0.3373, 0.9995], ["Ga", 0.333, 0.6682, 0.9999], ["Ga", 0.3322, 0.1673, 0.9999], ["Ga", 0.4998, 0.5006, 0.9983], ["Ga", 0.6671, 0.8328, 0.0003], ["Ga", 0.5021, 0.008, 0.0013], ["Ga", 0.6656, 0.3335, 0.9984], ["Ga", 0.833, 0.6671, 0.998], ["Ga", 0.8326, 0.169, 0.9987], ["N", 0.1701, 0.674, 0.0136], ["N", 0.3317, 0.0031, 0.0144], ["N", 0.1685, 0.1719, 0.0135], ["N", 0.3354, 0.5036, 0.0133], ["N", 0.5, 0.8364, 0.0127], ["N", 0.4985, 0.3342, 0.0129], ["N", 0.6665, 0.6652, 0.0131], ["N", 0.8333, 0.0012, 0.0138], ["N", 0.6695, 0.1716, 0.0139], ["N", 0.8314, 0.5002, 0.0128], ["N", 0.9992, 0.8324, 0.0134], ["N", 0.0007, 0.3378, 0.0126], ["Ga", 0.1673, 0.6681, 0.0552], ["Ga", 0.3325, 0.0002, 0.0557], ["Ga", 0.1676, 0.168, 0.0554], ["Ga", 0.3341, 0.5005, 0.0551], ["Ga", 0.4999, 0.8336, 0.0551], ["Ga", 0.5, 0.3336, 0.0548], ["Ga", 0.6669, 0.6659, 0.0549], ["Ga", 0.833, 0.0004, 0.0554], ["Ga", 0.6677, 0.1681, 0.0553], ["Ga", 0.8327, 0.4998, 0.0548], ["Ga", 0.9996, 0.8322, 0.0552], ["Ga", 0.9999, 0.3338, 0.0547], ["N", 0.0, 0.5, 0.0691], ["N", 0.1667, 0.8333, 0.0691], ["N", 0.0, 0.0, 0.0691], ["N", 0.1667, 0.3333, 0.0691], ["N", 0.3333, 0.6667, 0.0691], ["N", 0.3333, 0.1667, 0.0691], ["N", 0.5, 0.5, 0.0691], ["N", 0.6667, 0.8333, 0.0691], ["N", 0.5, 0.0, 0.0691], ["N", 0.6667, 0.3333, 0.0691], ["N", 0.8333, 0.6667, 0.0691], ["N", 0.8333, 0.1667, 0.0691], ["Ga", 0.0, 0.5, 0.1109], ["Ga", 0.1667, 0.8333, 0.1109], ["Ga", 0.0, 0.0, 0.1109], ["Ga", 0.1667, 0.3333, 0.1109], ["Ga", 0.3333, 0.6667, 0.1109], ["Ga", 0.3333, 0.1667, 0.1109], ["Ga", 0.5, 0.5, 0.1109], ["Ga", 0.6667, 0.8333, 0.1109], ["Ga", 0.5, 0.0, 0.1109], ["Ga", 0.6667, 0.3333, 0.1109], ["Ga", 0.8333, 0.6667, 0.1109], ["Ga", 0.8333, 0.1667, 0.1109], ["N", 0.1667, 0.6667, 0.1246], ["N", 0.3333, 1.0, 0.1246], ["N", 0.1667, 0.1667, 0.1246], ["N", 0.3333, 0.5, 0.1246], ["N", 0.5, 0.8333, 0.1246], ["N", 0.5, 0.3333, 0.1246], ["N", 0.6667, 0.6667, 0.1246], ["N", 0.8333, 1.0, 0.1246], ["N", 0.6667, 0.1667, 0.1246], ["N", 0.8333, 0.5, 0.1246], ["N", 0.0, 0.8333, 0.1246], ["N", 1.0, 0.3333, 0.1246], ["Ga", 0.1667, 0.6667, 0.1664], ["Ga", 0.3333, 1.0, 0.1664], ["Ga", 0.1667, 0.1667, 0.1664], ["Ga", 0.3333, 0.5, 0.1664], ["Ga", 0.5, 0.8333, 0.1664], ["Ga", 0.5, 0.3333, 0.1664], ["Ga", 0.6667, 0.6667, 0.1664], ["Ga", 0.8333, 1.0, 0.1664], ["Ga", 0.6667, 0.1667, 0.1664], ["Ga", 0.8333, 0.5, 0.1664], ["Ga", 0.0, 0.8333, 0.1664], ["Ga", 1.0, 0.3333, 0.1664], ["N", 0.0, 0.5, 0.18], ["N", 0.1667, 0.8333, 0.18], ["N", 0.0, 0.0, 0.18], ["N", 0.1667, 0.3333, 0.18], ["N", 0.3333, 0.6667, 0.18], ["N", 0.3333, 0.1667, 0.18], ["N", 0.5, 0.5, 0.18], ["N", 0.6667, 0.8333, 0.18], ["N", 0.5, 0.0, 0.18], ["N", 0.6667, 0.3333, 0.18], ["N", 0.8333, 0.6667, 0.18], ["N", 0.8333, 0.1667, 0.18], ["Ga", 0.0, 0.5, 0.2218], ["Ga", 0.1667, 0.8333, 0.2218], ["Ga", 0.0, 0.0, 0.2218], ["Ga", 0.1667, 0.3333, 0.2218], ["Ga", 0.3333, 0.6667, 0.2218], ["Ga", 0.3333, 0.1667, 0.2218], ["Ga", 0.5, 0.5, 0.2218], ["Ga", 0.6667, 0.8333, 0.2218], ["Ga", 0.5, 0.0, 0.2218], ["Ga", 0.6667, 0.3333, 0.2218], ["Ga", 0.8333, 0.6667, 0.2218], ["Ga", 0.8333, 0.1667, 0.2218], ["N", 0.1667, 0.6667, 0.2355], ["N", 0.3333, 1.0, 0.2355], ["N", 0.1667, 0.1667, 0.2355], ["N", 0.3333, 0.5, 0.2355], ["N", 0.5, 0.8333, 0.2355], ["N", 0.5, 0.3333, 0.2355], ["N", 0.6667, 0.6667, 0.2355], ["N", 0.8333, 1.0, 0.2355], ["N", 0.6667, 0.1667, 0.2355], ["N", 0.8333, 0.5, 0.2355], ["N", 0.0, 0.8333, 0.2355], ["N", 1.0, 0.3333, 0.2355], ["H", 0.3333, 1.0, 0.2573], ["H", 0.1667, 0.1667, 0.2573], ["H", 0.3333, 0.5, 0.2573], ["H", 0.5, 0.8333, 0.2573], ["H", 0.6667, 0.6667, 0.2573], ["H", 0.6667, 0.1667, 0.2573], ["H", 0.8333, 0.5, 0.2573], ["H", 0.0, 0.8333, 0.2573], ["H", 1.0, 0.3333, 0.2573], ["Sc", 0.3429, 0.2342, 0.7301], ["Sc", 0.6523, 0.0302, 0.8953], ["O", 0.3467, 0.6796, 0.7987], ["O", 0.4457, 0.7024, 0.7467], ["Al", 0.0163, 0.9823, 0.8117], ["Sc", 0.4899, 0.844, 0.8271], ["O", 0.9974, 0.8374, 0.7361], ["O", 0.6728, 0.824, 0.961], ["O", 0.6733, 0.8312, 0.6394], ["O", 0.331, 0.6641, 0.6389], ["Sc", 0.3384, 0.8954, 0.8775], ["O", 0.1349, 0.0992, 0.7457], ["O", 0.8376, 0.651, 0.9587], ["O", 0.9752, 0.219, 0.7416], ["O", 0.7456, 0.2028, 0.7703], ["O", 0.5648, 0.7113, 0.8432], ["Sc", 0.675, 0.1538, 0.6643], ["O", 0.5375, 0.2244, 0.8096], ["O", 0.4974, 0.4997, 0.9582], ["Sc", 0.9537, 0.9793, 0.7198], ["O", 0.8125, 0.128, 0.639], ["O", 0.86, 0.5103, 0.7419], ["O", 0.9838, 0.0008, 0.6392], ["O", 0.5393, 0.2879, 0.7462], ["Sc", 0.5555, 0.1436, 0.7718], ["Sc", 0.4883, 0.8205, 0.6616], ["O", 0.8134, 0.2961, 0.6946], ["Sc", 0.6626, 0.662, 0.6667], ["Sc", 0.8398, 0.9963, 0.9446], ["Sc", 0.5157, 0.2268, 0.8787], ["Sc", 0.6806, 0.7492, 0.8065], ["O", 0.4187, 0.9575, 0.7984], ["O", 0.1699, 0.1532, 0.9147], ["Sc", 0.1849, 0.5518, 0.8235], ["O", 0.7061, 0.2373, 0.8872], ["Al", 0.1487, 0.0127, 0.9413], ["O", 0.3665, 0.8747, 0.6888], ["Sc", 0.3174, 0.989, 0.6598], ["O", 0.3243, 0.6615, 0.9583], ["O", 0.5146, 0.8457, 0.9158], ["O", 0.5336, 0.7037, 0.6884], ["O", 0.1603, 0.8479, 0.6368], ["O", 0.5467, 0.5531, 0.791], ["Sc", 0.0093, 0.696, 0.9327], ["Sc", 0.1622, 0.1738, 0.6646], ["O", 0.072, 0.4449, 0.9127], ["O", 0.2674, 0.4606, 0.8505], ["O", 0.0092, 0.1251, 0.7939], ["O", 0.0375, 0.4863, 0.8574], ["Al", 0.1551, 0.9384, 0.7561], ["O", 0.6275, 0.6239, 0.9071], ["O", 0.4909, 0.3092, 0.9157], ["O", 0.9859, 0.6642, 0.6852], ["O", 0.8716, 0.8223, 0.8145], ["O", 0.1574, 0.9988, 0.6825], ["Sc", 0.8514, 0.5033, 0.6618], ["Al", 0.9626, 0.275, 0.7062], ["O", 0.5036, 0.1537, 0.6888], ["Sc", 0.9997, 0.8302, 0.6629], ["O", 0.5373, 0.9704, 0.8615], ["O", 0.0368, 0.5469, 0.9613], ["O", 0.6351, 0.3223, 0.9593], ["Sc", 0.3764, 0.5395, 0.7722], ["Sc", 0.3216, 0.3385, 0.9318], ["Sc", 0.68, 0.5022, 0.9328], ["O", 0.3261, 0.0371, 0.7392], ["O", 0.0663, 0.0725, 0.8462], ["Sc", 0.8111, 0.074, 0.7729], ["O", 0.8389, 0.852, 0.6834], ["Sc", 0.4998, 0.3317, 0.664], ["O", 0.8556, 0.5391, 0.9092], ["Al", 0.4311, 0.0111, 0.714], ["Al", 0.1167, 0.2416, 0.7636], ["O", 0.8336, 0.6589, 0.6395], ["Sc", 0.3357, 0.0705, 0.8171], ["Sc", 0.8998, 0.4086, 0.8897], ["O", 0.4955, 0.9964, 0.6387], ["O", 0.2945, 0.7293, 0.8521], ["Sc", 0.3645, 0.8559, 0.9391], ["O", 0.6723, 0.3215, 0.6404], ["O", 0.4843, 0.0292, 0.963], ["O", 0.1754, 0.8669, 0.9587], ["O", 0.0124, 0.0078, 0.9626], ["O", 0.6717, 0.9842, 0.6836], ["O", 0.0424, 0.8846, 0.9134], ["O", 0.3353, 0.1691, 0.6389], ["Sc", 0.5186, 0.3874, 0.8139], ["O", 0.5347, 0.4042, 0.857], ["O", 0.3205, 0.1568, 0.9585], ["Sc", 0.7092, 0.3739, 0.7213], ["O", 0.3354, 0.2896, 0.6897], ["O", 0.1039, 0.4342, 0.6961], ["O", 0.3402, 0.0605, 0.8593], ["O", 0.6586, 0.9143, 0.7992], ["O", 0.525, 0.4988, 0.6402], ["O", 0.2909, 0.3596, 0.7515], ["Sc", 0.1674, 0.2743, 0.8277], ["Sc", 0.366, 0.8145, 0.7659], ["O", 0.5266, 0.9763, 0.7396], ["O", 0.8246, 0.1455, 0.9603], ["Sc", 0.2153, 0.5656, 0.8836], ["O", 0.1792, 0.7767, 0.7558], ["O", 0.4453, 0.0502, 0.9113], ["O", 0.8407, 0.0222, 0.9014], ["O", 0.1692, 0.3314, 0.639], ["O", 0.1526, 0.9681, 0.7944], ["O", 0.317, 0.2525, 0.813], ["Sc", 0.5216, 0.6777, 0.9341], ["Al", 0.8267, 0.9924, 0.6609], ["O", 0.7799, 0.9289, 0.7421], ["Sc", 0.1642, 0.4927, 0.6581], ["Sc", 0.5016, 0.5569, 0.8719], ["Sc", 0.0176, 0.6714, 0.7277], ["O", 0.9707, 0.132, 0.6871], ["O", 0.165, 0.3974, 0.795], ["Sc", 0.5994, 0.8461, 0.7211], ["Sc", 0.0196, 0.0214, 0.888], ["Al", 0.4868, 0.174, 0.9424], ["O", 0.2159, 0.7427, 0.9084], ["Al", 0.1535, 0.4999, 0.9464], ["O", 0.6746, 0.479, 0.687], ["O", 0.3535, 0.5157, 0.9072], ["O", 0.9988, 0.4881, 0.6382], ["O", 0.1865, 0.3682, 0.9598]]}, "definitions": "The barrier for holes is the channel's valence edge less the insulator's, and that for electrons is the insulator's conduction edge less the channel's. By our own rule, the glass's valence edge passes over one filled level for every 20 anions, which in oxides usually puts it 0.2 to 0.7 eV under the highest, and with nitrogen can put it further. Its conduction edge passes over up to as many empty levels that are spread over fewer than ten atoms.", "notes_on_the_results": {"known_limit": "Against 12 measured cases on GaN and SiC, ten of this method's conduction edges were within about 0.8 eV, as often high as low. MgO's was about 3 eV too low, and that of an oxide of Al and Ti 1.5 eV too high. So a change in the barrier for electrons between insulators was no better than predicting none. "}, "run_times": ["r²SCAN and HSE06 on the channel's crystal (4 atoms): 11 s on 16 vCPUs (Intel Xeon).", "melt, quench and vibrations of the glass with PET-MAD, 6 runs (110 atoms): 2,242 to 2,596 s each on 4 vCPUs (AMD EPYC).", "r²SCAN relaxation of the glass in the DFT code, 6 runs (110 atoms): 73 to 520 s each on 16 vCPUs (AMD EPYC, Intel Xeon).", "levels of the glass in the DFT code, once with HSE06 and twice with dielectric-dependent PBE0, 6 runs (110 atoms): 226 to 497 s each on 16 vCPUs (AMD EPYC, Intel Xeon).", "melt and quench of the insulator on the channel with PET-MAD, 10 runs (292 atoms): 612 to 1,667 s each on 16 vCPUs (AMD EPYC, Intel Xeon).", "r²SCAN relaxation of the stack in the DFT code, 10 runs (382 atoms): 312 to 623 s each on 16 vCPUs (AMD EPYC, Intel Xeon)."]}